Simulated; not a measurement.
{"formula": "Ga2O3", "space_group": "C2/m", "property": "the gap and the moments in a hybrid functional", "method": {"name": "a hybrid functional, starting from the crystal as relaxed in r²SCAN", "program": "dft", "settings": {"hybrid": "B3LYP"}, "run_in": "B3LYP", "as_run": ["The DFT code calculated the crystal as relaxed in r²SCAN, with no atom moved, in B3LYP, which has 20% exact exchange at every range, with parameters fitted to molecules."], "in_general": "Bands and any moments are made self-consistent in the hybrid from the ground state's magnetic order, with atoms held and without spin–orbit coupling. The less a crystal screens, the more exact exchange it needs. In our tests against 125 nonmagnetic solids' measured gaps, HSE06 was mostly nearer where PBE0 gave under 5 eV, which averaged 0.5 too wide. PBE0 was nearer above. Beyond 6.5 eV both fell short. The DFT code gives the levels and the moments, and our own scripts find the band edges among them."}, "notes": ["The DFT code calculated the crystal as relaxed in r²SCAN, with no atom moved, in B3LYP, which has 20% exact exchange at every range, with parameters fitted to molecules."], "values": {"band_gap_by_B3LYP_in_eV": 4.49}, "structure": {"cell": {"a": 12.257, "b": 3.039, "c": 5.808, "beta": 103.8}, "sites": [["Ga", "4i", 0.0905, 0, 0.2948], ["Ga", "4i", 0.3413, 0, 0.1855], ["O", "4i", 0.1642, 0, 0.6091], ["O", "4i", 0.1733, 0, 0.0635], ["O", "4i", 0.4963, 0, 0.7562]], "relaxed_in": "r²SCAN", "starting_structure": "a measured one from the Crystallography Open Database"}, "notes_on_the_results": {"notes": ["Band gap (B3LYP): 4.49 eV, indirect, from a point near k = (1, 0.1, −0.5) to Γ. The least direct gap is 4.51 eV, at Γ. r²SCAN's own gap is 3.02 eV, and its least direct gap is 3.05 eV. Here k is in the reciprocal axes of the conventional cell."]}, "run_times": {"this_calculation": ["B3LYP single point with band energies (10 atoms, 72 k-points, bands at 5 k-points): 24 s on 16 vCPUs (AMD EPYC)."]}}